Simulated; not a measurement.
{"formula": "Pt8Ga2Si", "space_group": "C2/m", "property": "optical response and colour of a metal", "method": {"name": "r²SCAN", "program": "dft", "known_error": "In our tests on 21 metals, its reflectance near 633 nm missed the measured one by 4 percentage points in the median, but by 19 to 28 in copper, TiN and AuAl₂, and in an earlier test by 38 in VN."}, "notes": ["The spectrum is that of independent particles, without local fields or spin–orbit coupling. The free electrons' damping isn't calculated, but taken as 0.1 eV. The transitions between bands are smeared by 0.1 eV, and their lifetimes, which would smooth peaks and dips, are left out.", "A reflectance is a flat surface's at normal incidence, and the colour is that of its mirror reflection in daylight. They and ε are means over polarisations. The film is free-standing and has that mean ε, and the sunlight is AM1.5G. The sphere is far smaller than the wavelength, and a value for a range is a mean over photon energy.", "The lowest plasmon is taken as the first energy at which ε₁ rises through zero with an ε₂ under 2, or under 5 if that zero is sharp. The strongest peak of energy loss can lie far higher. Over 8 eV ε₁ often grazes zero, so the plasmon can be many eV wide, and another zero could have counted. Its energy hasn't been tested against measurement."], "values": {"unscreened_plasma_energy_of_free_electrons_eV": 3.64, "least_unscreened_plasma_energy_over_polarisations_eV": 2.72, "polarisation_of_plasmon_and_onset": "in the direction in which the crystal conducts best", "lowest_plasmon_eV": 17.92, "interband_onset_eV": null, "reflectance_percent": {"450 nm": 54, "550 nm": 58, "633 nm": 58, "650 nm": 58}, "permittivity_at_633_nm": {"ε1": -2.5, "ε2": 23}, "interband_ε2": {"0.5 eV": 84, "0.75 eV": 58, "1 eV": 50, "1.25 eV": 35, "1.5 eV": 30, "2 eV": 23, "3 eV": 14, "5 eV": 7.5}, "plasmonic_quality_−ε1/ε2_at_633_nm": 0.11, "colour_CIELAB": {"L*": 80, "a*": 0, "b*": 3, "C*": 4}, "sunlight_absorbed_by_an_opaque_piece_percent": 38, "daylight_through_a_10_nm_film_percent": 21, "width_of_hyperbolic_range_eV": 0.0, "absorption_of_a_small_sphere_in_water_um2_per_um3": {"400 to 700 nm": 15, "700 to 1350 nm": 4.4}, "mean_interband_ε2_from_800_to_2500_nm": 49}, "structure": {"cell": {"a": 16.27, "b": 3.951, "c": 5.482, "beta": 106.72}, "sites": [["Pt", "4i", 0.1071, 0, 0.4098], ["Pt", "4i", 0.143, 0, 0.9551], ["Pt", "4i", 0.2815, 0, 0.7021], ["Pt", "4i", 0.4818, 0, 0.2459], ["Ga", "4i", 0.321, 0, 0.2801], ["Si", "2a", 0, 0, 0]], "relaxed_in": "r²SCAN", "starting_structure": "a calculated one from the Alexandria database"}, "ground_state": {"method": "r²SCAN", "program": "dft", "energy_above_hull_meV_per_atom": 62, "magnetic_order": "none"}, "notes_on_the_results": {"notes": ["The free electrons' plasma energy is 3.64 eV (4.2 along b, 3.8 at 6° from c and 2.7 nearly perpendicular to the bc plane). The plasmon is given for light polarised in the direction in which the crystal conducts best. That polarisation's ε₁ first rises through zero at 4.87 eV, but with an ε₂ of 8.1 that is too damped to count as a plasmon. The lowest zero that is sharp, or has little loss, is the plasmon at 17.92 eV.", "For light polarised in the direction in which the crystal conducts best, the ε₂ of the transitions between bands is already over 1 at 0.3 eV, the lowest energy that is looked at, so no onset is given. A clear window, in which it stays under 1 just above the plasmon, is looked for only where the plasmon lies under 5 eV.", "At 633 nm, depending on the polarisation, the reflectance runs from 57 to 60%, a contrast of 3 points.", "The absorption of a small sphere of it in water has no strong, clear peak between 0.5 and 5 eV, but rises to 58 μm² per μm³ by 5 eV. The sphere's plasmon needs ε₁ near −3.5 and a small ε₂.", "From 4.88 eV to 6.36 eV, ε₁ is negative for one polarisation and positive for another, and that is the widest of several such stretches. But to count as hyperbolic it has to be larger in size than ε₂ in both, and no such range is 0.05 eV wide. Within that stretch it comes nearest at 5.71 eV, where ε is −0.69 + 6.7i at 28° from c and 0.67 + 6.5i at 45° from a."]}, "run_times": {"this_property": ["r²SCAN single point with independent-particle optics (11 atoms, 405 k-points, 180 bands, k·p interpolation between the k-points): 93 s on 16 vCPUs (Intel Xeon)."]}}